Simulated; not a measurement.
{"formula": "NbPd3", "space_group": "I4/mmm", "property": "lattice thermal conductivity", "of": {"temperature_K": 600}, "method": {"name": "the phonons' Boltzmann equation with three-phonon, four-phonon and isotope scattering but none by electrons, and wave-like tunnelling between branches, on forces from r²SCAN", "program": "The DFT code, phono3py 4.13 and FourPhonon 1.3, with our own scripts for the force constants", "known_error": "In our test on six metals, against the lattice's part in published calculations that have the electrons' scattering, three came within 15% and three were about 2 to 4 times too high, and four carbides and nitrides that we checked for their high values were 4 to 9 times too high."}, "notes": ["The conductivity is a mean over directions, for the perfect lattice as it is at 0 K, whether or not that survives to this temperature.", "The force constants were fitted to the forces in 96 randomly displaced supercells, without the long-range forces of Born charges, which need a gap.", "In r²SCAN the crystal has no gap, or one of under 0.1 eV. Heat that electrons carry, which is most of a good metal's, is left out, and so is their scattering of phonons. In our test, InAs, InSb and black phosphorus, whose calculated gaps are under 0.1 eV, came within 13% of their measured conductivities. Cu, TiC and θ-TaN came within 15% of the lattice's part in published calculations that have that scattering, but W was 4 times as high. Al was about 2 to 3.5 times as high as published even without it.", "The strongest bonds set the cubic forces' share, which says little of a loosely held atom.", "The carriers' medians are weighted by the heat that each mode carries, and that of the free path needn't be the product of the other two. These medians follow whichever modes still carry the heat, so more scattering can raise them.", "Branches are counted from the lowest at each wavevector.", "The phonons' mesh has 4,046 wavevectors, and a listed mode's share of the heat is that of all its equivalent wavevectors together. The modes nearest Γ also stand for the longer waves that the mesh misses, so their shares, and those of the lowest frequencies, depend on the mesh. The four-phonon rates are sampled at random, so the lifetime and share of a mode that is scattered mostly that way can be far off.", "Tunnelling between branches is in the conductivity, and is left out of the shares of the heat and of the medians. Tunnelling isn't calculated again for any figure in grains, with one isotope or without four-phonon scattering.", "The grains' walls are taken to scatter every phonon.", "The heat capacity and the diffusivity too are the vibrations' alone.", "The supercells' electrons are smeared by 0.2 eV, which weakens any anomaly that comes from the Fermi surface.", "Wavevectors q are in the reciprocal axes of the conventional cell."], "values": {"conductivity_W_per_m_K": 4.8, "conductivity_by_axis_W_per_m_K": {"a": 5.1, "b": 5.1, "c": 4.2}, "isotopically_pure_conductivity_W_per_m_K": 4.9, "conductivity_in_100_nm_grains_W_per_m_K": 4.2, "lattice_thermal_diffusivity_mm2_per_s": 1.8, "isochoric_heat_capacity_MJ_per_m3_K": 2.68, "heat_carriers": {"median_free_path_nm": 6.5, "median_speed_km_per_s": 2.1, "median_lifetime_ps": 3.6, "percent_of_heat_capacity_that_carries_half_the_heat": 6.9}, "frequency_below_which_heat_is_carried_cm-1": {"50%": 104, "90%": 162}, "percent_of_heat_by_frequency_cm-1": {"0 to 20": 3, "20 to 40": 10, "40 to 60": 10, "60 to 80": 10, "80 to 100": 14, "100 to 120": 11, "120 to 140": 15, "140 to 160": 16, "160 to 180": 7, "over 180": 4}, "percent_of_heat_by_branch": {"1": 17, "2": 18, "3": 24, "4": 6, "5": 7, "6": 8, "7 to 12": 21}, "modes_that_carry_the_most_heat": [{"branch": 3, "at": "q = (1/17, 0, 0)", "equivalent_wavevectors": 4, "frequency_cm-1": 25, "speed_km_per_s": 5.0, "lifetime_ps": 37, "percent_of_heat": 2.3}, {"branch": 3, "at": "q = (1/17, 0, 1/7)", "equivalent_wavevectors": 8, "frequency_cm-1": 42, "speed_km_per_s": 5.3, "lifetime_ps": 10, "percent_of_heat": 1.4}, {"branch": 3, "at": "q = (0, 0, 1/7)", "equivalent_wavevectors": 2, "frequency_cm-1": 31, "speed_km_per_s": 5.1, "lifetime_ps": 28, "percent_of_heat": 1.2}, {"branch": 3, "at": "q = (1/17, 1/17, 0)", "equivalent_wavevectors": 4, "frequency_cm-1": 39, "speed_km_per_s": 5.4, "lifetime_ps": 16, "percent_of_heat": 1.1}, {"branch": 3, "at": "q = (1/17, 1/17, 1/7)", "equivalent_wavevectors": 8, "frequency_cm-1": 52, "speed_km_per_s": 5.4, "lifetime_ps": 7.5, "percent_of_heat": 0.9}, {"branch": 1, "at": "q = (1/17, 0, 1/7)", "equivalent_wavevectors": 8, "frequency_cm-1": 19, "speed_km_per_s": 2.5, "lifetime_ps": 28, "percent_of_heat": 0.8}, {"branch": 3, "at": "q = (2/17, 1/17, 1/7)", "equivalent_wavevectors": 16, "frequency_cm-1": 69, "speed_km_per_s": 5.2, "lifetime_ps": 4.3, "percent_of_heat": 0.8}, {"branch": 2, "at": "q = (1/17, 0, 0)", "equivalent_wavevectors": 4, "frequency_cm-1": 16, "speed_km_per_s": 3.1, "lifetime_ps": 32, "percent_of_heat": 0.8}], "heat_capacity_weighted_anharmonic_linewidth_percent_of_frequency": 1.8, "cubic_forces_at_classical_thermal_displacements_percent_of_harmonic": 22, "four_phonon_percent_of_heat_carrying_phonons_scattering": 24, "tunnelling_percent_of_conductivity": 4}, "structure": {"cell": {"a": 3.901, "c": 8.027}, "sites": [["Nb", "2a", 0, 0, 0], ["Pd", "2b", 0, 0, 0.5], ["Pd", "4d", 0, 0.5, 0.25]], "relaxed_in": "r²SCAN", "starting_structure": "a measured one from the Crystallography Open Database"}, "ground_state": {"method": "r²SCAN", "program": "dft", "energy_above_hull_meV_per_atom": 0, "magnetic_order": "none"}, "notes_on_the_results": {"notes": ["The conductivity would be 46% higher without four-phonon scattering, and 3% lower in the relaxation-time approximation.", "Our own correction for the longest sound waves, which phono3py's mesh samples poorly, gives 4% of the conductivity.", "A separate calculation of its harmonic spectrum, by frozen waves, found no imaginary mode at its own wavevectors."]}, "run_times": {"this_property": ["Drawing of randomly displaced supercells: 1 s on 4 vCPUs (AMD EPYC).", "r²SCAN single point, 98 runs: from 9 s (16 atoms, 80 k-points) to 2.3 min (32 atoms, 100 k-points) on 16 vCPUs, summing to 56 min.", "r²SCAN single point, 2 runs (16 atoms, 75 k-points): 25 to 26 s each on 4 vCPUs (AMD EPYC).", "phono3py and FourPhonon, phonon Boltzmann transport with three-phonon scattering and randomly sampled four-phonon processes, after a fit of force constants to given forces (4 atoms, 4,046 three-phonon q-points): 2.5 min on 16 vCPUs (Intel Xeon).", "Together these used 16 vCPU-hours."]}}